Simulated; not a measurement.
{"formula": "TiNbO4", "space_group": "I4_1md", "property": "magnetic ground state among collinear orders", "method": {"name": "r²SCAN+U (U = 1.4 eV on Ti)", "program": "dft", "known_error": "On oxides and halides with a U in our tests, it told rightly whether a magnet has a net moment or is an antiferromagnet in 158 of 184, missed measured ordered moments by 0.3 μB on average, and gave an order to 10 of 11 that really have none."}, "notes": ["The moments are spins alone, and a site's is that within a sphere whose radius is about 0.4 of its atom's shortest bond.", "A U can give moments to a compound with one d electron that really has none, as it does the metal SrVO₃, and VO₂, whose ions really pair."], "caution": "Some of these results are doubtful; see the notes after them.", "values": {"magnetic_order": "antiferromagnetic", "kind_of_order_is_decided_in_this_method": true, "net_moment_μB_per_formula_unit": 0.0, "site_moments_μB": {"Ti": [0.64, -0.64]}, "list_of_orders": [{"order": "the ground state's order (spins opposed in 1/4 of the Ti–Ti pairs at 3.68 Å and half at 5.63 Å)", "energy_meV_per_magnetic_atom": -4.8}, {"order": "parallel spins", "energy_meV_per_magnetic_atom": 0}, {"order": "spins opposed in half of the Ti–Ti pairs at 3.68 Å and half at 5.63 Å", "energy_meV_per_magnetic_atom": 0.1}, {"order": "spins opposed in 3/4 of the Ti–Ti pairs at 3.68 Å and half at 5.63 Å", "energy_meV_per_magnetic_atom": 0.3}, {"order": "spins opposed in all of the Ti–Ti pairs at 3.68 Å and none at 5.63 Å", "energy_meV_per_magnetic_atom": 10.3}]}, "structure": {"cell": {"a": 6.679, "c": 6.141}, "sites": [["Ti", "4a", 0, 0, 0], ["Nb", "4a", 0, 0, 0.4875], ["O", "8b", 0, 0.1983, 0.7401], ["O", "8b", 0, 0.203, 0.2629]], "relaxed_in": "r²SCAN+U (U = 1.4 eV on Ti)", "starting_structure": "a guess, made by putting other elements into another crystal's structure, and relaxing or resizing it with learned potentials"}, "ground_state": {"method": "r²SCAN+U", "program": "dft", "energy_above_hull_meV_per_atom": 0}, "notes_on_the_results": {"notes": ["By their coarse meshes of k-points, the list's energies can be several meV off.", "Spins are opposed in 1/4 of the Ti–Ti pairs at 3.68 Å. The spins form (101) layers 1.1 to 3.4 Å apart, two up and two down.", "This is the lowest state found from seven collinear starts. The list's distances and energies, per Ti, are from rougher runs with fewer k-points, on the structure relaxed from parallel spins. With the full k-points, and relaxed only where that promised a gain, this state lies 4.9 meV per Ti below parallel spins. The list leaves out further states, from +5.3 up.", "The electrons with a U may settle in several states, and this is the lowest that a search found in this cell."]}}